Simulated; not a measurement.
{"formula": "La6PdCl11", "space_group": "C2/m", "property": "relaxed structure and formation energy", "method": {"name": "r²SCAN+rVV10", "program": "dft", "known_error": "On compounds with a large volume per atom in our tests, it missed measured formation enthalpies by 0.06 eV per atom and volumes by 1.7% on average. Its competing phases and elements may have used any of our builds. Put on one zero, their energies agreed within 0.13 meV per atom in nine of ten, but about one magnetic run in fifty ended in another state."}, "notes": ["A learned potential took the relaxation's first steps, and DFT finished it. No distortion of lower symmetry was looked for, except any that an order of spins or orbitals brings, so the crystal may be unstable against one.", "The hull is built from a list of measured and predicted phases of these elements, in the same method. Most of those were relaxed by a learned potential and then loosely by DFT, which in a few left the potential's cell as it was.", "In our tests the cohesive energies of 22 transition metals missed by 0.4 eV per atom on average, and a compound carries its elements' errors in proportion.", "A label such as La1 counts that element's sites, in the structure's order.", "Our list of phases has no other structure of this formula, so none was compared.", "r²SCAN+rVV10 can choose the wrong magnetic order, or give one to a crystal that really has none."], "caution": "Some of these results are doubtful; see the notes after them.", "structure": {"cell": {"a": 10.411, "b": 12.876, "c": 7.5, "beta": 94.7}, "sites": [["La", "4i", 0.2015, 0, 0.245], ["La", "8j", 0.1384, 0.1564, 0.7672], ["Pd", "2a", 0, 0, 0], ["Cl", "2c", 0, 0, 0.5], ["Cl", "4i", 0.3119, 0, 0.6335], ["Cl", "8j", 0.1248, 0.2181, 0.3625], ["Cl", "8j", 0.1509, 0.356, 0.9455]], "relaxed_in": "r²SCAN+rVV10", "before_relaxation": {"source": "a guess, made by putting other elements into another crystal's structure, and relaxing or resizing it with learned potentials", "space_group": "C2/m", "cell": {"a": 10.527, "b": 12.993, "c": 7.494, "beta": 95.13}, "sites": [["La", "4i", 0.1953, 0, 0.2415], ["La", "8j", 0.1441, 0.1573, 0.7594], ["Pd", "2a", 0, 0, 0], ["Cl", "2c", 0, 0, 0.5], ["Cl", "4i", 0.3114, 0, 0.6221], ["Cl", "8j", 0.1238, 0.2168, 0.3627], ["Cl", "8j", 0.1513, 0.3553, 0.9405]]}}, "values": {"formation_energy_eV_per_atom": -2.438, "energy_above_hull_meV_per_atom": 5, "cohesive_energy_eV_per_atom": 4.9, "band_gap_eV": 0.15, "gap_is_direct": false, "least_direct_gap_eV": 0.34, "density_g_per_cm3": 4.41, "volume_Å3_per_atom": 27.83, "magnetic_order": "ferromagnetic", "kind_of_order_is_decided_in_this_method": false, "net_moment_μB_per_formula_unit": 1.0, "dimensions_of_bonding": 3, "is_polar": false, "nearest_neighbours_Å": {"La–Pd": 2.67, "La–Cl": 2.86}, "neighbours": {"La1": "1 Pd at 2.67 Å and 6 Cl at 2.86 to 3.07 Å", "La2": "7 Cl at 2.90 to 3.17 Å and 1 Pd at 3.10 Å", "Pd": "6 La (2 at 2.67 and 4 at 3.10 Å, the nearest two 180° apart) [octahedron, uneven bonds, angles 81 to 99°]", "Cl1": "6 La (2 at 2.95 and 4 at 3.11 Å)", "Cl2": "3 La (2 at 2.94 and 1 at 3.04 Å)", "Cl3": "4 La at 2.94 to 3.17 Å", "Cl4": "3 La (1 at 2.86, 1 at 2.90 and 1 at 2.95 Å)"}, "lowest_mixture_of_other_formulas": [{"formula": "LaCl3", "space_group": "P6_3/m", "share_of_atoms": 0.556, "formation_energy_eV_per_atom": -2.871, "structure_is_from": "the Materials Project"}, {"formula": "La3PdCl3", "space_group": "Pnma", "share_of_atoms": 0.389, "formation_energy_eV_per_atom": -1.903, "structure_is_by_analogy": true}, {"formula": "LaCl", "space_group": "P6_3/mmc", "share_of_atoms": 0.056, "formation_energy_eV_per_atom": -1.954, "structure_is_by_analogy": true}], "energy_above_that_mixture_meV_per_atom": 5}, "notes_on_the_results": {"notes": ["Through its 6 Cl, La1 shares faces with 2 La, edges with 4 La, and corners with 3 La (La–Cl–La 90 to 180°). Through its 7 Cl, La2 shares faces with 2 La, edges with 5 La, and corners with 4 La. That count leaves out Pd.", "The formation energy is relative to double hcp La, fcc Pd (ferromagnetic in r²SCAN+rVV10, unlike the real metal; the moments lower that metal by about 10 meV per Pd atom) and Cl₂ molecules.", "The relaxed crystal is itself among the listed phases, one built by analogy with a form of Pr₆IrCl₁₁.", "The magnetic order is undecided, since a rougher run with opposed spins, which are slight within the atomic spheres, ended near or below parallel spins and wasn't followed up.", "The band gap runs from the top of the valence bands at Γ in the majority spin to the bottom of the conduction bands at a point near k = (0.48, 0, 0.23) in the other. The least direct gap within one spin lies at a point near k = (0.24, 0, 0.48). Here k is in the reciprocal axes of the conventional cell.", "In r²SCAN+rVV10, a gap as narrow as this crystal's is often half the real one, or less."]}, "run_times": {"relaxation_and_ground_state": ["The learned potential PET-MAD, first guess at the structure, which DFT may not use (18 atoms): 16 s on 4 vCPUs (Intel Xeon).", "r²SCAN+rVV10 single point, 17 runs: from 5 s (18 atoms, 24 k-points, spin-polarised, light settings) to 33 s (18 atoms, 192 k-points) on 16 vCPUs, summing to 4.2 min.", "r²SCAN+rVV10 single point (18 atoms, 24 k-points, light settings): 8 s on 4 vCPUs (AMD EPYC).", "r²SCAN+rVV10 relaxation, 4 runs (18 atoms): from 14 s (36 k-points, 5 steps) to 41 s (192 k-points, 5 steps) on 16 vCPUs, summing to 1.7 min.", "r²SCAN+rVV10 single point with band energies, 3 runs (18 atoms, 80 k-points, spin-polarised): from 26 s (bands at 55 k-points) to 2.0 min (bands at 103 k-points) on 16 vCPUs, summing to 3.0 min.", "Together these used 2.4 vCPU-hours."]}}